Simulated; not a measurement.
{"formula": "Ti3V", "space_group": "Cmcm", "property": "Bader charges", "method": {"name": "r²SCAN, with Bader's analysis of the density", "program": "our DFT code", "known_error": "In our tests on over 100 crystals, our DFT code's and VASP's mean charges of an element differed by 0.01 e in the median, and by about 0.3 e at most, in perchlorates, where our DFT code's match a calculation with all the electrons."}, "notes": ["Sites are numbered by element in the order of the structure's list, and are given only where an element's atoms differ by 0.05 e or more.", "A Bader charge is not an oxidation state: in a salt it's usually smaller, and in an alloy it also counts how the atoms share the space.", "Our own script averages the atoms' charges, and gives any maximum of the density on a bond between two like atoms of a non-metal or metalloid to those atoms.", "Electrons between the atoms, as in an electride, count as an atom's unless the density has a maximum there.", "The remaining notes are on the crystal's structure and ground state.", "r²SCAN can give a metal moments that are too large, or that the real one lacks, and can choose the wrong order."], "structure": {"cell": {"a": 6.515, "b": 9.093, "c": 4.552}, "sites": [["Ti", "4c", 0, 0.1254, 0.25], ["Ti", "8g", 0.2408, 0.377, 0.25], ["V", "4c", 0, 0.6293, 0.25]], "relaxed_in": "r²SCAN", "starting_structure": "a calculated one from the Alexandria database"}, "values": {"mean_charges_e": {"Ti": 0.33, "V": -0.98}, "charges_of_unlike_sites_e": {"Ti1": 0.14, "Ti2": 0.42}, "mean_basin_volumes_Å3": {"Ti": 15.5, "V": 20.8}}, "ground_state": {"method": "r²SCAN", "program": "our DFT code", "energy_above_hull_meV_per_atom": 2, "magnetic_order": "antiferromagnetic"}, "run_times": {"this_property": ["Our DFT code, r²SCAN single point with Bader charges (16 atoms, 320 k-points, spin-polarised): 41 s on 16 vCPUs (Intel Xeon)."]}}